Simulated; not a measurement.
{"step": "MoOCl4* + H* → MoOCl3* + HCl*", "face": "Mo₃Si(110)", "about": "Part of a network of reactions for the thermal atomic layer deposition of Mo3Si on itself. The slab was cut from the crystal at rev-vdW-DF2's lattice (a = 4.891 Å), and is 6.7 Å thick, with its lowest 44% of atoms held and Si outermost. In rev-vdW-DF2 it had the lowest surface energy of 15 endings of 5 low-index faces that aren't polar, each in its smallest cell, at chemical potentials midway between those of the film's equilibria with its two neighbouring solids. In rev-vdW-DF2's tests of this slab with Cl, CO and an adatom, a finer k-mesh than the energies' moved an energy of adsorption by up to 0.008 eV (0.5%), a wider cell (where the site was the same) by 0.005 eV (0.3%), and more held layers by 0.05 eV (3.1%), where the percentages are of those energies' mean size.", "method": "Plane-wave PAW DFT in our DFT code. rev-vdW-DF2 made the structures and vibrations, from starts that learned potentials proposed, and r²SCAN+rVV10, optB88-vdW and RPBE are single points on those structures. optB88-vdW is close kin to rev-vdW-DF2, so their agreement shows little, and RPBE has no dispersion, so it binds large fragments too weakly. A star marks what is adsorbed. Each fragment is alone in its cell on a clean face, where a film that grows is crowded and rough. Energies are electronic, with no zero-point energy unless they say so. The slab is Mo48Si24, with its lowest 32 atoms held, in a cell of 1.35 nm² by 25 Å, with a dipole correction. Its k-mesh is 2×2 shifted for structures and 3×3 shifted for energies, which are extrapolated from a Gaussian smearing of 0.2 eV. Each energy had a search for lower electronic states. rev-vdW-DF2's also tested for a magnet, and the other methods have spin only where it found one. Wavenumbers are with the slab held still, so by the reduced mass the stretch of a bond to one of its atoms is too low, by up to about half where that atom is much the lighter. Reactants and products are each at their lowest found, and apart, from runs that aren't among those timed here. For a metal complex that any cycle doses, a whole silane, H2, O2, O3 and N2O, that is only among the forms in which it lands from the gas. Atoms count as bonded within 1.22 times the sum of their covalent radii plus 0.1 Å, and hollows of different stacking aren't told apart.", "search": "The learned potential PET-MAD began 36 scans and 80 guesses with the bonds half made, and refined the lowest, which it also tried at 24 other places. Another learned potential climbed from 32 copies of the lowest tops. DFT tried 3 of the lowest paths, and a lower one may exist. Moves between sites and conformers are taken to be faster than the step. One calculator jumped between all these structures, which is the likely cause of any warning on its trajectory's energy.", "known_errors": ["Against 15 barriers of small molecules on Ru, Rh, Ir and NiAl, derived from measurements (three are those of functionals that match molecular beams, one of them RPBE), the mean absolute error was 0.41 eV (46% of the mean size) in rev-vdW-DF2, 0.50 (55%) in r²SCAN+rVV10, 0.35 (39%) in optB88-vdW and 0.16 (18%) in RPBE. On average rev-vdW-DF2 put the 7 from the gas 0.56 eV (77%) too low, the 5 splittings on the surface 0.29 eV (31%) too low and the 3 recombinations 0.28 eV (22%) too high. In rev-vdW-DF2, 29 differences between them of over 0.2 eV (0.87 on average) were 58% off, and 86% had the right sign. So rev-vdW-DF2 missed our pass mark (0.2 eV and 25%, with differences under 50% off and 85% right in sign). RPBE met it. Trends between faces are barely tested. No measured case had a halogen, a precursor or a large ligand, or was on Mo or a silicide.", "In all 26 whole reactions that were checked against tabulated enthalpies (of metal halides, carbonyls and RuO₄), all four methods put the way from the gaseous precursor to the film too far uphill, by a mean 1.6 to 1.9 eV a molecule (47% to 57% of the mean size). Their spread doesn't show this error, and how it's shared among the steps is unknown.", "A random 162 steps were searched again on PET-MAD alone, about three times as hard and from another seed. In rev-vdW-DF2 its top was over 0.1 eV lower (about 14% of a typical barrier) in 24, and that much higher in 11. Only 10 of the lower ones were converged saddles that lead to the products, and those were at most 0.5 eV lower.", "As a test of the program alone, VASP made r²SCAN+rVV10 single points on the same structures for 1099 steps of smaller fragments without spin. Its barriers differed from our DFT code's by a mean 0.004 eV (0.6% of their mean size), and by at most 0.03."], "outcome": "The top is a saddle that was converged on DFT's forces, with a negative curvature along its mode. DFT relaxations from its two sides gave the structures before and after it. Those could stop at 0.05 eV/Å, so either may be a shelf and no true minimum. It's the highest point of a path of several stages, not all of which DFT followed.", "top_above_the_reactants_eV": {"rev-vdW-DF2": 1.03, "r²SCAN+rVV10": 1.12, "optB88-vdW": 0.95, "RPBE": 0.85, "range": "0.27 eV, 27% of their mean size (0.17 eV without RPBE)"}, "reaction_energy_eV": {"rev-vdW-DF2": 0.41, "r²SCAN+rVV10": 0.46, "optB88-vdW": 0.44, "RPBE": 0.53, "range": "0.12 eV, 26% of their mean size (0.05 eV without RPBE)", "signs": "agree"}, "rates": {"about": "By transition-state theory, at kT/h over the highest in free energy of the top and the two sides, with no tunnelling, diffusion or count of equivalent paths. Where two fragments meet, a constant is per site, and is to be multiplied by both coverages. The adsorbate's atoms vibrate harmonically on a rigid slab, with imaginary modes and those under 50 cm⁻¹ raised to that, which understates the entropy of what is loosely bound.", "°C": [200, 300, 400], "forward": {"rev-vdW-DF2_zero_point_change_to_the_top_eV": -0.13, "rev-vdW-DF2_prefactor_over_the_top_at_300_°C_per_s": "6.2e+13", "log10_rate_constant_per_s": {"rev-vdW-DF2": [4.1, 5.9, 7.1], "r²SCAN+rVV10": [3.1, 5.1, 6.5], "optB88-vdW": [4.9, 6.5, 7.7], "RPBE": [6.0, 7.5, 8.5], "range": [2.9, 2.4, 2.0], "range_without_RPBE": [1.8, 1.4, 1.2]}}, "backward": {"rev-vdW-DF2_zero_point_change_to_the_top_eV": -0.11, "rev-vdW-DF2_prefactor_over_the_top_at_300_°C_per_s": "3.2e+12", "log10_rate_constant_per_s": {"rev-vdW-DF2": [7.1, 8.1, 8.8], "r²SCAN+rVV10": [6.7, 7.7, 8.5], "optB88-vdW": [8.2, 9.0, 9.5], "RPBE": [10.3, 10.7, 11.0], "range": [3.6, 3.0, 2.5], "range_without_RPBE": [1.5, 1.3, 1.0]}}}, "in_rev-vdW-DF2": {"apart": {"MoOCl4*": "Mo to 2 Mo and 1 Si; Cl to 1 Mo (×2); Cl to 1 Si; O to 1 Mo and 1 Si", "H*": "H to 3 Mo", "MoOCl3*": "Mo to 4 Mo and 2 Si; Cl to 1 Mo (×2); Cl to 1 Si; O to 2 Mo and 1 Si", "HCl*": "no bond to the slab"}, "along_the_path": {"before": {"eV_against_the_top_on_the_structures_mesh": -0.58, "parting_Mo1–Cl2_Å": 2.44, "forming_Cl2–H7_Å": 2.77, "bonded": "Mo to 2 Mo and 1 Si; Cl to 1 Si; Cl to 1 Mo (×2); O to 1 Mo; H to 1 Mo and 1 Si"}, "top": {"eV_against_the_top_on_the_structures_mesh": 0.0, "parting_Mo1–Cl2_Å": 2.73, "forming_Cl2–H7_Å": 1.66, "bonded": "Mo to 2 Mo and 1 Si; Cl to 1 Mo (×2); O to 1 Mo; H to 1 Si"}, "after": {"eV_against_the_top_on_the_structures_mesh": -0.23, "parting_Mo1–Cl2_Å": 3.01, "forming_Cl2–H7_Å": 1.33, "bonded": "Mo to 2 Mo and 1 Si; Cl to 1 Mo (×2); O to 1 Mo"}}, "at_the_top": {"bonds_to_the_slab_Å": {"Mo1–Si(s)": [2.42], "Mo1–Mo(s)": [3.2, 3.23], "Cl3–Mo(s)": [2.51], "Cl4–Mo(s)": [2.54], "O6–Mo(s)": [2.03], "H7–Si(s)": [1.83]}, "own_bonds_Å": {"Mo1–Cl2": 2.73, "Mo1–Cl3": 2.36, "Mo1–Cl4": 2.51, "Mo1–Cl5": 2.32, "Mo1–O6": 1.78, "Cl2–H7": 1.66}, "bader_charge_e": -1.25, "bader_charges_e": {"Mo1": 1.59, "Cl2": -0.46, "Cl3": -0.51, "Cl4": -0.53, "Cl5": -0.47, "O6": -0.91, "H7": 0.03}, "work_function_eV": {"clean": 4.7, "with_it": 5.54}, "d_band_centre_of_the_bonded_atoms_when_clean_eV": -0.28, "largest_move_of_a_slab_atom_Å": 0.24, "wavenumbers_cm-1": "871i 51 63 67 95 107 115 124 155 170 193 217 227 243 265 315 361 385 391 631 711", "structure_Å": "Mo1 0.00 0.00 2.09; Cl2 -1.75 -2.07 2.41; Cl3 -1.88 1.42 2.14; Cl4 1.82 -1.73 2.01; Cl5 0.07 -0.28 4.39; O6 1.17 1.24 1.59; H7 -2.80 -2.38 1.17; Mo(s) -1.80 1.11 -0.35; Mo(s) 1.39 1.40 -0.43; Si(s) -0.29 -1.02 -0.09; Mo(s) 2.20 -1.77 -0.50; Si(s) -4.25 -2.35 0.05"}}, "run_times": ["a search for a fragment's poses with the learned potential PET-MAD (78 atoms): 909 s on 16 vCPUs (AMD EPYC).", "a search for a step's saddles with the learned potential PET-MAD (79 atoms): 4,287 s on 16 vCPUs (AMD EPYC).", "rev-vdW-DF2 search for a saddle and its ends in our DFT code, with the learned potential PET-MAD choosing the steps, 2 runs (79 atoms): 806 to 4,885 s each on 16 vCPUs (AMD EPYC).", "rev-vdW-DF2 relaxation of a slab in our DFT code (72 atoms): 31 s on 16 vCPUs (AMD EPYC).", "rev-vdW-DF2 single point on a slab in our DFT code, with a search for lower electronic states, 3 runs (72 to 79 atoms): 15 to 623 s each on 16 vCPUs (AMD EPYC).", "r²SCAN+rVV10 single point on a slab in our DFT code, with a search for lower electronic states, 2 runs (72 to 79 atoms): 108 to 335 s each on 16 vCPUs (AMD EPYC).", "optB88-vdW single point on a slab in our DFT code, with a search for lower electronic states, 2 runs (72 to 79 atoms): 43 to 65 s each on 16 vCPUs (AMD EPYC).", "RPBE single point on a slab in our DFT code, with a search for lower electronic states, 2 runs (72 to 79 atoms): 35 to 75 s each on 16 vCPUs (AMD EPYC).", "searches for saddles and their ends with a learned potential, and not DFT (79 atoms): 10 s on one shared H100.", "rev-vdW-DF2 force constants of an adsorbate by finite differences in our DFT code, 2 runs (79 atoms): 374 to 690 s each on 16 vCPUs (AMD EPYC)."]}